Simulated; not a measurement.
{"formula": "Tl3Tm2BiTe6", "space_group": "C2/m", "property": "relaxed structure and formation energy", "method": {"name": "r²SCAN+rVV10", "program": "our DFT code"}, "notes": ["A learned potential took the relaxation's first steps, and DFT finished it. No distortion of lower symmetry was looked for, except any that an order of spins or orbitals brings, so the crystal may be unstable against one.", "The values with spin–orbit coupling rest on a further run, with no atom moved. All the others leave it out. In our tests on four compounds of Pb, formation energies lay 0.12 eV per atom below measured enthalpies on average without the coupling, and 0.03 below with it.", "The hull is built from a list of measured and predicted phases of these elements, in the same method. Most of those were relaxed by a learned potential and then loosely by DFT, which in a few left the potential's cell as it was.", "A label such as Tl1 counts that element's sites, in the structure's order.", "Our list of phases has no other structure of this formula, so none was compared.", "Tm is calculated as trivalent, with its 4f electrons held in the core, so their moment and levels are left out. Its PAW file is pslibrary's, regenerated with an added f projector that was set by agreement with VASP.", "Holding 4f in the core leaves false steps in formation energy from one lanthanide to the next. The energy above the hull mostly cancels these steps. A frozen 4f shell overstates the lanthanides' contraction. In our r²SCAN tests against measured cells, insulators' volumes were typically 2% too large with Pr or Nd and 1 to 2% too small with Dy to Tm, against 0.5% too large with Y, La or Lu. Tm's empty 4f level may really lie below the conduction band, and narrow the gap.", "Without spin–orbit coupling, the gap in r²SCAN+rVV10 of a compound of Pb, Bi or Po can be far wider than the real one, as it is in PbTe and Bi₂Te₃.", "Its values with spin–orbit coupling are our DFT code's without it, plus the changes that VASP finds in r²SCAN, since our DFT code can't add it with our PAW files that hold 4f electrons in the core."], "caution": "Some of these results are doubtful; see the notes after them.", "structure": {"cell": {"a": 7.649, "b": 13.253, "c": 8.412, "beta": 107.63}, "sites": [["Tl", "2a", 0, 0, 0], ["Tl", "4g", 0, 0.3354, 0], ["Tm", "4h", 0, 0.1672, 0.5], ["Bi", "2d", 0, 0.5, 0.5], ["Te", "4i", 0.2296, 0, 0.7149], ["Te", "8j", 0.2427, 0.3293, 0.7155]], "relaxed_in": "r²SCAN+rVV10", "before_relaxation": {"source": "a calculated one from the Alexandria database", "space_group": "C2/m", "cell": {"a": 7.744, "b": 13.42, "c": 8.526, "beta": 107.64}, "sites": [["Tl", "2a", 0, 0, 0], ["Tl", "4g", 0, 0.335, 0], ["Tm", "4h", 0, 0.1672, 0.5], ["Bi", "2d", 0, 0.5, 0.5], ["Te", "4i", 0.229, 0, 0.7127], ["Te", "8j", 0.242, 0.3292, 0.7131]]}}, "values": {"formation_energy_eV_per_atom": -0.916, "energy_above_hull_meV_per_atom": 5, "band_gap_eV": 0.56, "gap_is_direct": false, "least_direct_gap_eV": 1.07, "density_g_per_cm3": 7.87, "volume_Å3_per_atom": 33.86, "magnetic_order_without_4f_moments": "none", "formation_energy_with_spin_orbit_eV_per_atom": -0.864, "dimensions_of_bonding": 3, "is_polar": false, "nearest_neighbours_Å": {"Tm–Te": 3.05, "Bi–Te": 3.13, "Tl–Te": 3.37}, "neighbours": {"Tl1": "6 Te (2 at 3.37 and 4 at 3.45 Å) [TlTe₆ octahedron, angles 79 to 101°]", "Tl2": "6 Te (2 at 3.39, 2 at 3.43 and 2 at 3.45 Å) [TlTe₆ octahedron, angles 79 to 101°]", "Tm": "6 Te (4 at 3.05 and 2 at 3.06 Å) [TmTe₆ octahedron]", "Bi": "6 Te at 3.13 Å [BiTe₆ octahedron]", "Te1": "2 Tm at 3.06 Å, 1 Bi at 3.13 Å and 3 Tl (1 at 3.37 and 2 at 3.43 Å)", "Te2": "2 Tm at 3.05 Å, 1 Bi at 3.13 Å and 3 Tl (1 at 3.39 and 2 at 3.45 Å)"}, "lowest_mixture_of_other_formulas": [{"formula": "TlTmTe2", "space_group": "R-3m", "share_of_atoms": 0.667, "formation_energy_eV_per_atom": -1.208, "structure_is_from": "the Materials Project"}, {"formula": "TlBiTe2", "space_group": "R-3m", "share_of_atoms": 0.333, "formation_energy_eV_per_atom": -0.345, "structure_is_from": "the Materials Project"}], "energy_above_that_mixture_meV_per_atom": 5}, "notes_on_the_results": {"notes": ["With a gap as narrow as this crystal's, r²SCAN+rVV10 can put the wrong valley lowest, as it does in Ge.", "Through its 6 Te, each Tl shares edges with 6 Tl, 4 Tm and 2 Bi, and corners with 4 Tm and 2 Bi. Through its 6 Te, Tm shares edges with 6 Tl, 3 Tm and 3 Bi, and corners with 6 Tl. Through its 6 Te, Bi shares edges with 6 Tl and 6 Tm, and corners with 6 Tl.", "The formation energy is relative to hcp Tl, hcp Tm (taken without spin, though weak 5d moments would lower that metal by about 25 meV per atom in r²SCAN with 4f frozen), rhombohedral Bi and trigonal Te.", "No moments survive from a start with parallel spins.", "The band gap is indirect, from the zone-boundary point k = (0, 0, 0.5) to the zone-boundary point k = (0, 1, 0). The least direct gap lies at the zone-boundary point k = (0, 0, 0.5). The calculation leaves out spin–orbit coupling, which may narrow or close its gap. In our tests on 266 insulators with bismuth, it took 0.45 eV off the gap in the median, and up to 1.7. Here k is in the reciprocal axes of the conventional cell.", "In VASP's r²SCAN, any gap with spin–orbit coupling is at most 0.05 eV. That doesn't show what the gap in our DFT code's r²SCAN+rVV10 would be with the coupling."], "on_the_method": {"known_error": "On compounds with a large volume per atom in our tests, it missed measured formation enthalpies by 0.06 eV per atom and volumes by 1.7% on average. Its competing phases and elements may have used any of our builds. Put on one zero, their energies agreed within 0.13 meV per atom in nine of ten, but about one magnetic run in fifty ended in another state."}}, "run_times": {"relaxation_and_ground_state": ["The learned potential PET-OMat, first guess at the structure, which DFT may not use (12 atoms): 7 s on 4 vCPUs (Intel Xeon).", "Our DFT code, r²SCAN+rVV10 single point (12 atoms, 3×3×3 k-mesh, spin-polarised): 26 s on 4 vCPUs (Intel Xeon).", "Our DFT code, r²SCAN+rVV10 relaxation, 2 runs (12 atoms): 15 s (100 k-points, 3 steps) and 16 s (3×3×3 k-mesh, 5 steps) on 16 vCPUs (Intel Xeon).", "Our DFT code, r²SCAN+rVV10 single point with band energies, 2 runs (12 atoms, 4×4×4 k-mesh): 9 s (bands at 119 k-points) and 11 s (bands at 20 k-points) on 16 vCPUs."]}}